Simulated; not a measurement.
{"formula": "BiMgVO5", "space_group": "P2_1/c", "property": "phonon spectrum", "method": {"name": "harmonic phonons by finite displacements in r²SCAN", "program": "The DFT code for the forces and phonopy 4.13 for the interpolation, with our own scripts for the force constants and sums", "known_error": "In our tests of r²SCAN on insulators without moments, the highest optical frequency at Γ, without any longitudinal shift, was typically 1.3% from the measured one (91 crystals) and the entropy at 298 K 1.2% (62), with nine in ten within about 6 and 4%, but one soft polar mode was 30% too low."}, "notes": ["The force constants are from frozen waves at 8 distinct wavevectors, on a superlattice that is at least 10 Å across.", "The LO–TO splitting is from Born charges and ε∞ found by perturbation theory with r²SCAN.", "The optical frequencies at Γ are without the shift of the longitudinal modes.", "The sums over the modes are given whether or not the crystal survives to each temperature, and leave out anharmonicity and thermal expansion.", "An instability between the calculated wavevectors could be missed, as could a weak one to a uniform strain.", "The Debye temperature is that of a Debye spectrum with the same mean frequency, and can lie far from the usual one, which rests on the sound waves.", "The dispersion's lines are in the reciprocal axes of the conventional cell, and run from Γ up to the wave that doubles the primitive cell. A point with * is interpolated, which is least sure for the lowest branches, and can make a real mode imaginary. At ζ = 0 the longitudinal modes have their shift for that direction. Only the lowest and the highest modes are listed, and … stands for the rest.", "Wavevectors q are in the reciprocal axes of the conventional cell.", "The vibrations are calculated without spin–orbit coupling, which can shift them with such heavy atoms.", "The remaining notes are on the crystal's structure and ground state.", "With spin–orbit coupling a gap in r²SCAN is usually too narrow, so it needn't be nearer the real one than the gap without."], "caution": "The crystal's structure or ground state is in some doubt; see the notes after the results.", "structure": {"cell": {"a": 5.31, "b": 11.605, "c": 7.847, "beta": 113.03}, "sites": [["Bi", "4e", 0.0656, 0.0947, 0.1796], ["Mg", "4e", 0.4491, 0.079, 0.8236], ["V", "4e", 0.1897, 0.6492, 0.9732], ["O", "4e", 0.1493, 0.1729, 0.6311], ["O", "4e", 0.2373, 0.0261, 0.9837], ["O", "4e", 0.2569, 0.5731, 0.1741], ["O", "4e", 0.2958, 0.5699, 0.8261], ["O", "4e", 0.3261, 0.7145, 0.5155]], "relaxed_in": "r²SCAN", "starting_structure": "a calculated one from the Materials Project"}, "values": {"has_imaginary_modes": false, "highest_frequency_cm-1": 926, "optical_frequencies_at_gamma_cm-1": [44, 61, 72, 81, 84, 85, 94, 101, 104, 119, 123, 126, 126, 132, 135, 138, 143, 149, 151, 151, 171, 181, 186, 190, 190, 204, 205, 211, 219, 227, 231, 234, 253, 273, 273, 280, 281, 290, 293, 303, 308, 308, 315, 315, 315, 319, 323, 332, 333, 336, 351, 354, 357, 361, 363, 366, 379, 380, 384, 384, 390, 392, 400, 401, 402, 433, 436, 440, 442, 450, 455, 467, 470, 512, 537, 581, 582, 765, 776, 783, 805, 806, 826, 830, 832, 837, 845, 860, 886, 886, 886, 890, 912], "highest_longitudinal_frequency_at_gamma_cm-1": 926, "frequencies_at_zone_boundary_cm-1": {"q = (0, 1/2, 0)": [30, 30, 42, 42, 69, 69, 80, 80, 86, 86, 106, 106, 119, 119, 123, 123, 134, 134, 144, 144, 157, 157, 177, 177, 179, 179, 195, 195, 199, 199, 207, 207, 229, 229, 256, 256, 272, 272, 285, 285, 298, 298, 303, 303, 310, 310, 318, 318, 327, 327, 340, 340, 345, 345, 357, 357, 362, 362, 374, 374, 379, 379, 387, 387, 393, 393, 405, 405, 437, 437, 444, 444, 457, 457, 468, 468, 542, 542, 582, 582, 770, 770, 803, 803, 819, 819, 831, 831, 854, 854, 886, 886, 887, 887, 916, 916], "q = (0, 1/2, 1/2)": [53, 53, 62, 62, 69, 69, 78, 78, 87, 87, 118, 118, 119, 119, 130, 130, 134, 134, 138, 138, 153, 153, 160, 160, 179, 179, 194, 194, 198, 198, 218, 218, 222, 222, 235, 235, 269, 269, 282, 282, 284, 284, 305, 305, 317, 317, 319, 319, 325, 325, 347, 347, 350, 350, 359, 359, 361, 361, 370, 370, 378, 378, 380, 380, 401, 401, 413, 413, 436, 436, 452, 452, 457, 457, 468, 468, 557, 557, 581, 581, 770, 770, 783, 783, 828, 828, 830, 830, 847, 847, 873, 873, 888, 888, 925, 925], "q = (1/2, 0, 0)": [58, 60, 65, 66, 70, 74, 86, 88, 91, 101, 109, 109, 126, 128, 132, 138, 139, 144, 144, 144, 146, 156, 160, 171, 177, 181, 182, 185, 193, 198, 200, 210, 214, 221, 240, 244, 267, 275, 286, 296, 297, 297, 297, 300, 311, 315, 318, 319, 320, 329, 338, 340, 341, 347, 348, 358, 359, 362, 363, 369, 369, 376, 379, 392, 397, 400, 407, 416, 440, 443, 446, 462, 482, 486, 511, 518, 524, 525, 541, 561, 769, 784, 787, 800, 801, 810, 827, 831, 848, 850, 861, 862, 894, 900, 901, 910], "q = (0, 0, 1/2)": [59, 59, 60, 60, 68, 68, 78, 78, 88, 88, 113, 113, 128, 128, 131, 131, 136, 136, 139, 139, 153, 153, 162, 162, 168, 168, 185, 185, 202, 202, 205, 205, 220, 220, 240, 240, 269, 269, 286, 286, 291, 291, 308, 308, 320, 320, 322, 322, 328, 328, 335, 335, 350, 350, 354, 354, 357, 357, 373, 373, 383, 383, 389, 389, 398, 398, 412, 412, 436, 436, 446, 446, 461, 461, 468, 468, 555, 555, 581, 581, 768, 768, 789, 789, 819, 819, 838, 838, 844, 844, 874, 874, 888, 888, 924, 924], "q = (1/2, 1/2, 0)": [60, 60, 65, 65, 73, 73, 78, 78, 92, 92, 111, 111, 131, 131, 137, 137, 140, 140, 143, 143, 155, 155, 168, 168, 179, 179, 183, 183, 201, 201, 210, 210, 220, 220, 246, 246, 269, 269, 284, 284, 286, 286, 306, 306, 310, 310, 322, 322, 331, 331, 332, 332, 337, 337, 359, 359, 359, 359, 367, 367, 378, 378, 384, 384, 394, 394, 414, 414, 439, 439, 455, 455, 483, 483, 518, 518, 521, 521, 551, 551, 782, 782, 790, 790, 804, 804, 835, 835, 843, 843, 864, 864, 895, 895, 908, 908], "q = (1/2, 0, 1/2)": [62, 62, 67, 67, 70, 70, 80, 80, 90, 90, 106, 106, 129, 129, 130, 130, 139, 139, 142, 142, 152, 152, 169, 169, 188, 188, 193, 193, 204, 204, 213, 213, 224, 224, 236, 236, 256, 256, 280, 280, 292, 292, 295, 295, 311, 311, 321, 321, 331, 331, 339, 339, 348, 348, 353, 353, 364, 364, 375, 375, 377, 377, 382, 382, 392, 392, 414, 414, 438, 438, 449, 449, 483, 483, 520, 520, 528, 528, 546, 546, 774, 774, 794, 794, 821, 821, 830, 830, 853, 853, 857, 857, 896, 896, 907, 907], "q = (1/2, 1/2, 1/2)": [64, 64, 67, 67, 77, 77, 78, 78, 88, 88, 119, 119, 120, 120, 133, 133, 138, 138, 147, 147, 158, 158, 161, 161, 182, 182, 190, 190, 200, 200, 205, 205, 227, 227, 239, 239, 255, 255, 284, 284, 296, 296, 300, 300, 316, 316, 323, 323, 329, 329, 333, 333, 348, 348, 350, 350, 369, 369, 370, 370, 377, 377, 381, 381, 396, 396, 408, 408, 442, 442, 447, 447, 484, 484, 521, 521, 530, 530, 542, 542, 778, 778, 790, 790, 813, 813, 838, 838, 854, 854, 856, 856, 896, 896, 906, 906]}, "dispersion_cm-1": {"(ζ, 0, 0)": {"ζ = 0": [0, 0, 0, 44, 61, 72, 81, 84, 85, 94, 101, 104, 119, 123, 126, 126, 132, "…", 886, 886, 890, 912, 914], "ζ = 1/4*": [41, 45, 58, 68, 68, 72, 77, 82, 88, 91, 100, 112, 123, 124, 125, "…", 869, 888, 894, 910, 913], "ζ = 1/2": [58, 60, 65, 66, 70, 74, 86, 88, 91, 101, 109, 109, 126, 128, 132, "…", 862, 894, 900, 901, 910]}, "(0, ζ, 0)": {"ζ = 0": [0, 0, 0, 44, 64, 72, 81, 84, 85, 94, 101, 107, 119, 123, 126, 126, 132, "…", 886, 886, 889, 912, 919], "ζ = 1/4*": [16, 22, 38, 40, 57, 76, 81, 83, 85, 90, 103, 107, 119, 123, 123, "…", 886, 886, 889, 913, 918], "ζ = 1/2": [30, 30, 42, 42, 69, 69, 80, 80, 86, 86, 106, 106, 119, 119, 123, 123, 134, 134, 144, 144, 157, 157, 177, 177, 179, 179, 195, 195, 199, 199, "…", 831, 831, 854, 854, 886, 886, 887, 887, 916, 916]}, "(0, 0, ζ)": {"ζ = 0": [0, 0, 0, 44, 61, 72, 81, 84, 85, 94, 101, 104, 119, 123, 126, 132, 135, "…", 886, 886, 890, 912, 926], "ζ = 1/4*": [34, 36, 52, 54, 64, 71, 80, 80, 86, 87, 107, 112, 120, 127, 129, "…", 879, 887, 888, 918, 926], "ζ = 1/2": [59, 59, 60, 60, 68, 68, 78, 78, 88, 88, 113, 113, 127, 127, 131, 131, 136, 136, 139, 139, 153, 153, 162, 162, 168, 168, 185, 185, 202, 202, "…", 838, 838, 844, 844, 874, 874, 888, 888, 924, 924]}}, "density_of_states": {"bin_width_cm-1": 50, "percent_of_modes": [1, 9, 11, 9, 7, 7, 12, 13, 5, 4, 3, 2, 0, 0, 0, 4, 5, 5, 2]}, "mean_frequency_cm-1": 369, "mean_frequency_by_element_cm-1": {"Bi": 106, "Mg": 307, "V": 422, "O": 423}, "debye_temperature_of_the_mean_frequency_K": 707, "widest_gap_cm-1": 165, "branch_groups": [{"branches": 68, "range_cm-1": [0, 419], "kinetic_energy_percent": {"O": 55, "Bi": 17, "Mg": 16, "V": 11}}, {"branches": 12, "range_cm-1": [433, 600], "kinetic_energy_percent": {"O": 86}}, {"branches": 16, "range_cm-1": [765, 926], "kinetic_energy_percent": {"O": 76, "V": 24}}], "zero_point_energy_meV_per_atom": 68.6, "vibrational_free_energy_meV_per_atom": {"50 K": 68, "100 K": 66, "200 K": 56, "298 K": 39, "600 K": -51, "1000 K": -224}, "vibrational_entropy_J_per_K_mol_atoms": {"50 K": 1.7, "100 K": 5.6, "200 K": 13.7, "298 K": 20.6, "600 K": 35.3, "1000 K": 47.4}, "isochoric_heat_capacity_J_per_K_mol_atoms": {"50 K": 3.4, "100 K": 8.3, "200 K": 15.2, "298 K": 18.8, "600 K": 22.9, "1000 K": 24.1}, "isochoric_specific_heat_at_298_K_J_per_g_K": 0.413, "mean_on_site_force_constant_N_per_m": {"Bi": 215, "Mg": 147, "V": 795, "O": 225}, "rms_displacement_along_one_axis_at_298_K_Å": {"Bi": 0.079, "Mg": 0.082, "V": 0.071, "O": 0.098}, "rms_displacement_along_one_axis_at_0_K_Å": {"Bi": 0.031, "Mg": 0.051, "V": 0.038, "O": 0.061}, "rms_displacement_by_axis_at_298_K_Å": {"Bi": {"a": 0.082, "b": 0.075, "c": 0.081}, "Mg": {"a": 0.078, "b": 0.084, "c": 0.085}, "V": {"a": 0.077, "b": 0.066, "c": 0.07}, "O": {"a": 0.099, "b": 0.096, "c": 0.1}}}, "ground_state": {"method": "r²SCAN", "program": "dft", "energy_above_hull_meV_per_atom": 0, "magnetic_order": "none"}, "notes_on_the_results": {"notes": ["The zone's boundary is listed only where a wave doubles the cell. The softest mode there has 63% of its kinetic energy on Bi, 19% on O and 12% on V.", "The remaining notes are on the crystal's structure and ground state.", "Learned potentials relaxed some other structures of this formula and put them higher, and DFT didn't calculate them, so one may still be lower.", "The ground state's band edges weren't searched for again with spin–orbit coupling, so its gap with that may be too wide.", "Without spin–orbit coupling, a wide gap in r²SCAN of an oxide of Bi is typically within about 10% of the measured edge of absorption."]}, "run_times": {"this_property": ["r²SCAN single point, 218 runs: from 14 s (32 atoms, 48 k-points) to 1.8 min (64 atoms, 24 k-points) on 16 vCPUs (AMD EPYC), summing to 3.3 h.", "r²SCAN DFPT permittivity and Born charges with their ground state (32 atoms, 24 k-points, further k-points of its own for the field's response): 29 s on 16 vCPUs (AMD EPYC).", "phonopy, phonon spectrum and thermal properties from given force constants (32 atoms): 9 s on 4 vCPUs (AMD EPYC).", "phonopy, phonon density of states from given force constants (32 atoms): 4 s on 4 vCPUs (AMD EPYC).", "phonopy, phonon dispersion from given force constants (32 atoms): 2 s on 4 vCPUs (AMD EPYC).", "Together these used 53 vCPU-hours."]}}